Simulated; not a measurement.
{"formula": "FeOF", "space_group": "I4_1/a", "property": "electric field gradients and quadrupole couplings", "method": {"name": "r²SCAN+U (U = 2.5 eV on Fe)", "program": "dft", "known_error": "In our tests on 74 crystals, none a known magnet or with a U, 83 quadrupole couplings lay typically 10% from the measured ones, but small ones can be far off, and in four salts with nearly degenerate d orbitals Fe's Mössbauer splittings were mostly 1.6 to 3 times too large."}, "notes": ["The gradients are for atoms at rest. Vzz is the tensor's principal value of largest size. A coupling is the size of eQVzz/h, for the isotope's tabulated quadrupole moment Q (Stone, IAEA, INDC(NDS)-0833, 2021).", "The gradients are those of the magnetic state, whose order, uneven filling of the orbitals or slight distortion can give a site a gradient or an asymmetry that the structure's symmetry forbids. Where it makes a site's atoms differ, the largest is given. An NQR line leaves out the hyperfine field of that order, which would split it.", "The remaining notes are on the crystal's structure and ground state.", "In our tests on oxides, the gap in r²SCAN with a U missed measured ones by 0.5 eV on average, and was about as often too wide as too narrow.", "r²SCAN+U can choose the wrong magnetic order, or give one to a crystal that really has none."], "caution": "The crystal's structure or ground state is in some doubt; see the notes after the results.", "values": {"sites": {"Fe": {"Vzz_1e21_V_per_m2": -3.53, "asymmetry": 0.24}, "O": {"Vzz_1e21_V_per_m2": -5.73, "asymmetry": 0.57, "Vzz_axis": "at 89° to its shortest bond (to Fe)", "isotope": "17O", "quadrupole_coupling_size_MHz": 3.54, "highest_NQR_line_MHz": 1.01}, "F": {"Vzz_1e21_V_per_m2": -8.13, "asymmetry": 0.3}}}, "structure": {"origin_choice": 2, "cell": {"a": 9.38, "c": 6.074}, "sites": [["Fe", "16f", 0.0116, 0.0143, 0.2333], ["O", "16f", 0.0958, 0.4017, 0.9955], ["F", "16f", 0.099, 0.4032, 0.504]], "relaxed_in": "r²SCAN+U (U = 2.5 eV on Fe)", "starting_structure": "a calculated one from the Materials Project"}, "ground_state": {"method": "r²SCAN+U", "program": "dft", "energy_above_hull_meV_per_atom": 10, "magnetic_order": "antiferromagnetic"}, "notes_on_the_results": {"notes": ["By Löwdin's projections, O's p orbital along the axis of Vzz holds 1.81 electrons, and the two across it 1.68 each on average. These counts move charge from anions to cations, so they compare only between sites with like neighbours, and to about 0.03 electron. In our tests an imbalance of under 0.2 electron followed the gradient poorly.", "The remaining notes are on the crystal's structure and ground state.", "Another structure of this formula, one from the Materials Project in space group P4_2/m, lies 8 meV per atom below the crystal."]}, "run_times": {"this_property": ["r²SCAN+U single point with electric field gradients (24 atoms, 160 k-points, spin-polarised): 74 s on 16 vCPUs (Intel Xeon).", "r²SCAN+U single point (24 atoms, 160 k-points, spin-polarised): 56 s on 16 vCPUs (Intel Xeon).", "Together these used 35 vCPU-minutes."]}}